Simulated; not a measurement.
{"formula": "Y2Co7", "space_group": "R-3m", "property": "plasma frequency and Fermi velocity", "method": {"name": "r²SCAN", "program": "The DFT code and BoltzTraP2 26.3.1", "known_error": "In our tests on 28 metals, its plasma frequencies missed the measured ones by 13% in the median and were mostly too high, most of all in the magnets Fe and FeSn, at 1.7 and 2.6 times the measured."}, "notes": ["BoltzTraP2 interpolated the bands from 4940 irreducible k-points. The sums over the Fermi surface are at 300 K, without spin–orbit coupling. The plasma frequency is Drude's, unscreened. All electrons are taken to have one mean free path λ, which isn't calculated. Correlations that make electrons heavier are left out.", "These are the figures of the magnetic order that is given, and can change much with that order.", "The remaining notes are on the crystal's structure and ground state.", "r²SCAN puts the magnetic metals Cr, Fe and Co too low in energy beside many of their compounds, so one that has been made can seem unstable, most of all where that element is among its competing phases.", "r²SCAN can give a metal moments that are too large, or that the real one lacks, and can choose the wrong order."], "caution": "The crystal's structure or ground state is in some doubt; see the notes after the results.", "values": {"plasma_frequency_eV": 3.04, "rms_fermi_velocity_1e5_m_per_s": 2.65, "resistivity_times_mean_free_path_1e-16_ohm_m2": 17.6, "lowest_plasma_frequency_eV": 2.98, "highest_plasma_frequency_eV": 3.16, "resistivity_times_mean_free_path_along_best_axis_1e-16_ohm_m2": 17.1, "resistivity_times_mean_free_path_along_worst_axis_1e-16_ohm_m2": 18.7, "spin_polarisation_of_current_percent": 51}, "structure": {"cell": {"a": 5.042, "c": 35.413}, "sites": [["Y", "6c", 0, 0, 0.351], ["Y", "6c", 0, 0, 0.4483], ["Co", "3a", 0, 0, 0], ["Co", "6c", 0, 0, 0.1126], ["Co", "6c", 0, 0, 0.2222], ["Co", "9d", 0.5, 0, 0.5], ["Co", "18h", 0.165, 0.835, 0.9423]], "relaxed_in": "r²SCAN", "starting_structure": "a calculated one from the Materials Project"}, "ground_state": {"method": "r²SCAN", "program": "dft", "energy_above_hull_meV_per_atom": 28, "magnetic_order": "ferromagnetic"}, "notes_on_the_results": {"notes": ["The plasma frequency is 2.98 eV in the ab plane and 3.16 along c, with a root mean square of 3.04.", "The resistivity times λ is 17.1 × 10⁻¹⁶ Ω m² in the ab plane and 18.7 along c, with a harmonic mean of 17.6.", "The mean plasma frequency is 2.65 eV for the majority spin and 1.50 eV for the minority spin, which add in squares. In these sums the two spins have 0.19 and 0.54 states per eV and atom, with root-mean-square velocities of 4.56 and 1.52 × 10⁵ m/s. With one relaxation time, the current's spin polarisation is 51%, in favour of the majority spin.", "The remaining notes are on the crystal's structure and ground state.", "In its magnetic order, a distortion strains the crystal by up to 2.7% and shifts atoms by up to 0.06 Å, which is averaged out in the structure that is given.", "The search for the ground state has two passes, and its times and messages cover both. That descent is used where it ends clearly lower. The competing phases had no such descent, so a magnetic one may have a lower state too, which would raise the crystal against it.", "The filling of the orbitals can lower the symmetry, and so split sites and k-points that would be equivalent. The space group, polarity and names of k-points here are those of the structure with any slight distortion averaged out. To within 0.01 Å, the relaxed atoms themselves have the space group C2/m."]}, "run_times": {"this_property": ["r²SCAN single point with band energies (18 atoms, 351 k-points, bands at 85 k-points, spin-polarised): 7.5 min on 4 vCPUs (Intel Xeon).", "r²SCAN single point with band energies, 39 runs (18 atoms, 351 k-points, spin-polarised): from 70 s (bands at 160 k-points) to 6.8 min (bands at 247 k-points) on 16 vCPUs (Intel Xeon), summing to 96 min.", "BoltzTraP2, band interpolation and Boltzmann transport, 4 runs (18 atoms): from 9 s (31 bands, 85 irreducible k-points) to 33 s (32 bands, 1,587 irreducible k-points) on 4 vCPUs (AMD EPYC), summing to 66 s.", "BoltzTraP2, band interpolation and Boltzmann transport (18 atoms, 32 bands, 4,940 irreducible k-points): 75 s on 32 vCPUs (AMD EPYC).", "Together these used 27 vCPU-hours."]}}